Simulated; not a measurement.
{"formula": "C4H12O14P2Zn", "space_group": "P-1", "property": "lattice thermal conductivity", "of": {"temperature_K": 300}, "method": {"name": "the phonons' Boltzmann equation with three-phonon, four-phonon and isotope scattering, and wave-like tunnelling between branches, on forces from r²SCAN+rVV10", "program": "The DFT code, phono3py 4.13 and FourPhonon 1.3, with our own scripts for the force constants", "known_error": "In our tests near 300 K, some in PBEsol, crystals that were too anharmonic for this method or had imaginary modes came out at 0.3 to 4 times the measured value."}, "notes": ["An element's sites are numbered in the order in which the structure lists them.", "Wavevectors q are in the reciprocal axes of the conventional cell.", "The remaining notes are on the crystal's structure and ground state.", "The gap in r²SCAN+rVV10 is typically 20 to 30% too narrow, by our tests."], "caution": "Some of these results are doubtful; see the notes after them.", "structure": {"cell": {"a": 5.085, "b": 5.202, "c": 11.654, "alpha": 79.33, "beta": 88.55, "gamma": 84.78}, "sites": [["Zn", "1a", 0, 0, 0], ["H", "2i", 0.0227, 0.8682, 0.6904], ["H", "2i", 0.19, 0.2389, 0.4049], ["H", "2i", 0.2052, 0.2365, 0.8012], ["H", "2i", 0.3867, 0.8324, 0.8232], ["H", "2i", 0.4394, 0.1736, 0.8915], ["H", "2i", 0.4493, 0.7228, 0.4641], ["C", "2i", 0.0254, 0.3028, 0.3447], ["C", "2i", 0.2081, 0.6042, 0.5879], ["P", "2i", 0.2645, 0.4423, 0.1459], ["O", "2i", 0.0898, 0.5124, 0.2555], ["O", "2i", 0.1432, 0.2382, 0.0963], ["O", "2i", 0.2924, 0.7077, 0.0709], ["O", "2i", 0.2813, 0.1021, 0.8641], ["O", "2i", 0.2938, 0.792, 0.5092], ["O", "2i", 0.3008, 0.3741, 0.6044], ["O", "2i", 0.4625, 0.669, 0.7959]], "relaxed_in": "r²SCAN+rVV10", "starting_structure": "a measured one from the Crystallography Open Database"}, "values": {"conductivity_W_per_m_K": null}, "ground_state": {"method": "r²SCAN+rVV10", "program": "dft", "energy_above_hull_meV_per_atom": 83, "magnetic_order": "none"}, "notes_on_the_results": {"notes": ["The conductivity isn't settled, since the calculation gives its phonons a mean width of 17.8% of their frequencies, counting none as over 100%, which is too wide for the method, whose limit is 8%. That width may be the method's error, since the crystal has stiff bonds, with phonons up to 3588 cm⁻¹, and where such bonds swing, as in a molecular ion, this method can overstate four-phonon scattering. Without four-phonon scattering, whose calculated rates are unsure once they are so high, the mean width would be 3.4%. The fitted force constants give no imaginary phonon.", "Much of the heat would pass by tunnelling between modes, which this method overestimates in a crystal of weakly bound layers, chains or molecules. The solution itself came to 1.40 W/(m K), as a mean over directions. That and the figures below may be far off, and count as no values. In our tests, crystals that were too anharmonic mostly came out at 0.4 to 0.9 times their measured conductivities, but CuI at 4 times. The force constants were fitted to the forces in 142 randomly displaced supercells, with Born charges found by perturbation theory with r²SCAN.", "By direction, the solution came to 1.47 W/(m K) along a, 1.47 along b and 1.25 along c, and its principal values are 1.07, 1.31 and 1.83. The lowest lies 34° from c. The lowest isn't settled, since much of it is tunnelling between modes, which this method overestimates across weakly bound layers or chains. The middle principal value, 1.31, may be too high, since 71% of it is tunnelling between modes, which this method overestimates across weakly bound chains or molecules.", "The heat capacity is 2.09 MJ/(m³ K). In displacements as large as classical thermal motion's, the cubic forces are 14% of the harmonic ones. The strongest bonds set that figure, which says little of a loosely held atom. Over all the modes, most of which carry little heat, the phonons' widths are on average 17.8% of their frequencies, and would be 3.4% without four-phonon scattering. Four-phonon collisions make 39% of the scattering of those that carry the heat.", "Half of the heat is carried by phonons below 42 cm⁻¹, and nine tenths below 290, in a spectrum that reaches 3588 and whose widest gap runs from 1752 to 2777. Half is carried by free paths of over 4.6 nm, in modes that hold 0.59% of the heat capacity. Half is carried by phonons that are faster than 2.4 km/s, and half by those that live longer than 2.0 ps. These medians follow whichever modes still carry the heat, so more scattering can raise them.", "By frequency, in steps of 50 cm⁻¹ from zero, the shares of the heat are 58, 14, 7, 7, 1, 4, 3 and 1%, with 4% above 400. By branch, counted from the lowest at each wavevector, the first 6 carry 23, 21, 21, 1, 3 and 1%, and the other 93 together 31%.", "These are the 8 modes with the largest shares of the heat on this mesh of 147 wavevectors, each with its number of equivalent wavevectors, its frequency, speed and lifetime, and their joint share: branch 3 at q = (1/7, 0, 0), ×2, 42 cm⁻¹, 4.3 km/s, 5.8 ps, 8.8%; branch 3 at q = (0, 0, 1/3), ×2, 42 cm⁻¹, 4.5 km/s, 4.4 ps, 8.0%; branch 1 at q = (1/7, 0, 0), ×2, 26 cm⁻¹, 2.9 km/s, 7.9 ps, 5.5%; branch 2 at q = (0, 0, 1/3), ×2, 28 cm⁻¹, 2.6 km/s, 7.1 ps, 4.3%; branch 2 at q = (1/7, 0, 0), ×2, 33 cm⁻¹, 3.2 km/s, 4.4 ps, 3.8%; branch 1 at q = (1/7, 1/7, 0), ×2, 33 cm⁻¹, 2.4 km/s, 7.1 ps, 3.1%; branch 2 at q = (1/7, 1/7, 1/3), ×2, 38 cm⁻¹, 2.8 km/s, 4.9 ps, 2.8%; branch 2 at q = (1/7, −1/7, 0), ×2, 43 cm⁻¹, 2.7 km/s, 3.9 ps, 1.9%. The modes nearest Γ also stand for the longer waves that the mesh misses, so their shares, and those of the lowest frequencies, depend on the mesh. The four-phonon rates are sampled at random, so the lifetime and share of a mode that is scattered mostly that way can be far off.", "It would be 46% higher without four-phonon scattering, the same with one isotope of each element, and the same by relaxation times, which treat every collision as resisting the flow. Tunnelling between modes gives 71% of it, or 0.99 W/(m K), which is left out of the shares of the heat above. Our own correction for the longest sound waves, which phono3py's mesh samples poorly, gives 6% of the conductivity. In grains of 100 nm, whose walls scatter every phonon, it is 1.36 W/(m K), or 97% as much. That includes 0.99 W/(m K) of tunnelling, which was calculated again with the walls' scattering added to the modes' widths. Of the heat in those grains, tunnelling aside, half is carried below 45 cm⁻¹ and nine tenths below 298, and the lowest three branches carry 61%. Tunnelling isn't calculated again for the mean values without four-phonon scattering and with one isotope of each element, but is held at 0.99 W/(m K).", "By the fitted force constants, the lowest optical mode at Γ is 63 cm⁻¹, with 71% of its kinetic energy on O (42% on O5 and 10% on O6) and 15% on C (12% on C2); and the lowest mode of the waves that double the cell, at q = (0, 0, 1/2), is 29 cm⁻¹, with 53% of its kinetic energy on O (13% on O3 and 11% on O2), 22% on Zn and 20% on P. Under 40 cm⁻¹ the fit can be off by tens of cm⁻¹, and can hide a weak instability. A mode can be low because its atoms are heavy, so these shares needn't show which atom is held most loosely.", "At 300 K its phonons are strongly damped. Heat then also shifts their frequencies, which is left out, and can change the value by a third or more. The widths and the four-phonon share may be too high, and the conductivity too low, since the crystal has stiff bonds, with phonons up to 3588 cm⁻¹, and where such bonds swing, as in a molecular ion, this method can overstate four-phonon scattering. Hydrogen's zero-point motion is large, and its effect on the force constants is left out. In our test, r²SCAN gave LiH 1.5 times its measured conductivity, and NaH 3 times a pressed pellet's.", "A separate calculation of its harmonic spectrum, by frozen waves, found no imaginary mode at its own wavevectors.", "The remaining notes are on the crystal's structure and ground state.", "Its volume ends 5% smaller than in the measured structure from which it began. The calculation leaves out thermal and zero-point expansion."]}, "run_times": {"this_property": ["Drawing of randomly displaced supercells: 8 s on 4 vCPUs (AMD EPYC).", "r²SCAN+rVV10 single point, 146 runs: from 4 s (99 atoms, 2 k-points) to 18 s (165 atoms, 2×2×2 k-mesh) on 16 vCPUs (AMD EPYC), summing to 23 min.", "r²SCAN DFPT permittivity and Born charges with their ground state (33 atoms, 36 k-points, further k-points of its own for the field's response): 15 s on 16 vCPUs (AMD EPYC).", "phono3py and FourPhonon, phonon Boltzmann transport with three-phonon scattering and randomly sampled four-phonon processes, after a fit of force constants to given forces (33 atoms, 147 three-phonon q-points): 24 min on 32 vCPUs (AMD EPYC).", "Together these used 19 vCPU-hours."]}}